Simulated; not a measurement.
{"material": "amorphous SiO₂/largely crystalline HfO₂ with an oxide layer of 50% Na and 50% Zr", "family": "dipole layers between amorphous silica and largely crystalline hafnia", "design": {"dopant": "Zr", "codopant": "Na", "share": 50}, "added_cations_1e14_per_cm2": {"Na": 3.63, "Zr": 3.63}, "method": "Learned potentials made this structure. NEP89 quenched the two films, and PET-MAD relaxed them, and then, with every mass set to 25 u, melted the middle of the stack at 5000 K, held it at 3200 K for 4.5 ps, cooled it to 1400 K in 9 ps and then to 100 K, and relaxed it. r²SCAN at 500 eV (PAW, Γ point, dipole correction) then relaxed it for up to 12 steps, towards 0.12 eV/Å. Atoms tagged 0 stayed where the potentials put them, and those tagged 2 moved as one body. The undoped stacks' and crystalline oxides' values were calculated beforehand in the DFT code, with the same PAW files. A threshold shift is the vacuum step of a blank, which is the same stack with a layer of HfO₂, less this stack's.", "check_against_measurements": "This method missed its check: for six elements, differences between mean shifts were 0.32 V off, where 0.25 was allowed and predicting no change gives 0.44. That supports a large change's direction, and not its size. The other quantities are unchecked. No measured shift was compared for Na. No measured shift was compared for Zr.", "limits": "There is no silicon channel, gate metal or fixed charge, and the layer was put at the interface by hand. The potentials have no explicit long-range electrostatics. PET-MAD's energies favour large dipoles more than r²SCAN's do, so it probably exaggerates differences between layers. The slab's free faces can set its gap. The melt's height is fixed by an assumed volume for each oxide, which the added thickness mostly repeats.", "note": "This is one small glass. Its step scatters from glass to glass by 0.6 to 1.2 V, depending on the layer, so only the mean of many is a prediction. A state's shares are as the DFT code divides it among the atoms, and another division would give other shares.", "zero_of_the_shifts": "The blank only adds HfO₂ to HfO₂, which should shift nothing, yet its vacuum step lies 0.26 ± 0.05 V from that of the stack with no layer, for an unknown cause. So the zero of these shifts is unsure by about that much, and those from the blank were mostly more negative than the measured ones.", "threshold_shift_of_all_cells_V": {"mean": -0.966, "standard_error": 0.083, "cells": 127, "mean_from_the_stack_with_no_layer": -0.701}, "r2SCAN": {"vacuum_step_hafnia_less_silica_eV": -0.616, "slab_gap_eV": 4.271, "highest_filled_state_shares": {"O": 0.95, "Si": 0.0, "Hf": 0.04, "Zr": 0.0, "Na": 0.0}, "lowest_empty_state_shares": {"O": 0.42, "Si": 0.0, "Hf": 0.46, "Zr": 0.1, "Na": 0.01}, "threshold_shift_V": -1.242, "largest_force_left_eV_per_angstrom": 0.038, "dopants": {"Na": {"effective_coordination_number": 3.63, "oxygen_bond_angstrom": 2.348, "share_of_its_oxygens_on_Si": 0.5, "share_of_its_oxygens_on_Hf": 0.71}, "Zr": {"effective_coordination_number": 4.78, "oxygen_bond_angstrom": 2.049, "share_of_its_oxygens_on_Si": 0.31, "share_of_its_oxygens_on_Hf": 0.56}}, "Si_O_Si_bridges": 43, "oxygens_on_one_Si": 9, "O_O_bonds": 0}, "structure_from_the_learned_potentials": {"cell_angstrom": [10.5, 10.5, 29.0], "elements": "O O Si O Si O O O O O Si Si O O O O O O O Si O O Si O O O O O Si O O O O Si O Si O Si O O Si O O O Si O O O Si O Si Si Si Si Si O O O O O O O O O Si Si Si Si O Si O Si Hf O O O Hf Hf O O O O O O Hf Hf O O O O O O O O O O O O O O O Hf Hf O O Hf Hf O O Hf Hf O O O Hf O O Hf Hf Hf O Hf O O O O O Hf O O Hf Hf O Hf O O O O Hf Hf O O Hf Hf O Zr Na Na O O O Zr O Zr Zr O O O O Na O Na", "tags": "000100110111100000111011001101010000010101100100101111111100111110000000112212212121222121111221222222112111122221221122112121122211211112121112111111111111111111", "positions_angstrom": [[3.497, 2.172, 6.42], [4.709, 10.22, 8.747], [0.591, 2.062, 8.782], [7.551, 2.641, 9.577], [2.102, 1.363, 6.43], [1.678, 7.81, 5.322], [0.799, 2.037, 10.385], [2.743, 3.514, 11.239], [9.574, 1.588, 8.438], [8.559, 0.401, 10.614], [6.933, 4.074, 9.911], [8.958, 5.669, 11.863], [5.556, 3.684, 10.911], [1.025, 2.388, 5.764], [9.637, 4.157, 6.513], [4.038, 8.484, 5.974], [7.383, 0.137, 8.389], [5.687, 0.768, 6.58], [4.606, 7.594, 11.125], [4.021, 4.454, 11.265], [9.874, 6.311, 10.668], [10.448, 8.305, 9.055], [4.571, 1.002, 9.707], [7.797, 4.899, 10.982], [1.365, 6.654, 7.702], [8.922, 6.267, 8.133], [8.198, 8.226, 10.078], [2.3, 7.676, 9.988], [2.509, 8.99, 6.08], [9.984, 9.2, 12.016], [2.26, 10.498, 5.555], [3.157, 1.043, 10.423], [4.19, 7.248, 8.35], [8.236, 1.189, 9.257], [9.948, 6.637, 5.787], [6.011, 10.142, 7.721], [7.526, 5.428, 6.093], [3.792, 7.005, 9.868], [5.747, 3.474, 6.494], [3.273, 7.729, 13.463], [4.978, 2.168, 7.034], [8.316, 6.79, 12.836], [9.882, 4.784, 12.843], [4.911, 2.234, 8.677], [9.001, 5.64, 6.641], [5.878, 7.302, 13.406], [5.216, 6.1, 6.454], [1.629, 1.094, 7.978], [9.945, 4.551, 14.505], [0.963, 3.523, 8.142], [4.482, 7.04, 12.676], [9.296, 7.231, 9.422], [5.82, 2.226, 11.948], [2.153, 1.992, 11.298], [7.342, 7.999, 13.327], [3.835, 5.396, 9.972], [2.974, 9.101, 17.659], [0.072, 5.783, 15.339], [6.573, 4.87, 8.547], [2.074, 9.091, 7.632], [7.342, 9.229, 12.276], [5.727, 1.039, 10.857], [8.37, 4.272, 14.938], [1.98, 1.426, 12.776], [8.626, 9.389, 11.242], [6.244, 4.941, 6.94], [4.938, 7.596, 6.982], [1.471, 7.997, 8.628], [6.199, 8.6, 7.254], [1.042, 6.544, 6.103], [1.518, 5.007, 5.82], [0.704, 3.779, 6.539], [9.532, 8.891, 19.565], [9.663, 10.081, 17.951], [6.279, 6.456, 21.863], [9.779, 3.933, 21.673], [5.919, 3.691, 19.516], [8.029, 5.341, 22.155], [8.025, 9.22, 23.609], [9.758, 2.646, 17.963], [6.279, 3.932, 21.671], [0.915, 5.268, 20.132], [2.778, 6.456, 21.864], [7.934, 4.785, 19.908], [4.528, 5.342, 22.155], [1.027, 0.093, 22.141], [8.032, 6.781, 23.675], [9.977, 5.515, 17.933], [9.778, 1.213, 21.855], [2.138, 1.096, 17.627], [2.79, 10.173, 14.958], [7.155, 2.401, 12.781], [4.559, 5.21, 20.152], [4.526, 9.221, 23.613], [4.529, 6.78, 23.678], [2.084, 4.308, 17.476], [6.276, 9.184, 21.659], [4.527, 3.967, 23.624], [9.779, 6.459, 21.853], [4.526, 1.525, 23.67], [9.779, 9.187, 21.657], [6.279, 7.931, 23.246], [3.257, 8.28, 15.469], [4.064, 2.798, 19.382], [2.778, 9.182, 21.659], [6.501, 9.976, 15.718], [9.834, 4.191, 19.39], [5.479, 0.932, 14.797], [7.004, 2.232, 18.867], [1.027, 5.341, 22.154], [9.779, 7.929, 23.24], [1.029, 3.967, 23.626], [1.028, 1.525, 23.672], [0.277, 3.217, 14.828], [2.778, 7.93, 23.246], [2.778, 1.208, 21.854], [1.2, 8.156, 16.014], [2.931, 8.316, 19.432], [9.778, 2.675, 23.253], [6.278, 2.674, 23.251], [2.653, 6.479, 18.694], [2.652, 1.308, 19.516], [8.027, 3.967, 23.627], [1.303, 10.27, 19.956], [2.777, 3.932, 21.67], [4.881, 8.022, 19.415], [7.817, 8.033, 19.294], [4.527, 0.092, 22.139], [1.024, 6.78, 23.675], [6.278, 1.208, 21.857], [8.324, 1.152, 17.953], [2.715, 4.505, 19.507], [8.028, 1.525, 23.674], [1.068, 9.834, 17.165], [0.612, 8.032, 18.57], [5.128, 8.641, 15.895], [1.377, 2.824, 19.644], [1.027, 9.22, 23.612], [1.137, 6.367, 17.156], [8.028, 0.095, 22.14], [5.375, 4.61, 17.773], [6.733, 10.157, 17.684], [6.217, 9.463, 19.518], [2.778, 2.674, 23.249], [2.947, 2.772, 15.596], [6.995, 2.8, 14.781], [6.328, 6.44, 19.076], [0.122, 0.295, 13.609], [0.352, 0.734, 15.889], [3.133, 6.245, 15.964], [4.488, 2.389, 12.772], [3.994, 4.487, 16.339], [8.11, 0.007, 20.001], [0.954, 2.501, 16.576], [3.481, 1.385, 14.301], [4.43, 0.057, 20.008], [5.451, 3.899, 15.094], [4.216, 5.41, 12.543], [7.707, 8.596, 14.793], [8.465, 6.434, 16.152], [7.791, 1.348, 16.001], [1.144, 7.788, 12.186]]}, "structure_after_r2SCAN": {"cell_angstrom": [10.5, 10.5, 29.0], "elements": "O O Si O Si O O O O O Si Si O O O O O O O Si O O Si O O O O O Si O O O O Si O Si O Si O O Si O O O Si O O O Si O Si Si Si Si Si O O O O O O O O O Si Si Si Si O Si O Si Hf O O O Hf Hf O O O O O O Hf Hf O O O O O O O O O O O O O O O Hf Hf O O Hf Hf O O Hf Hf O O O Hf O O Hf Hf Hf O Hf O O O O O Hf O O Hf Hf O Hf O O O O Hf Hf O O Hf Hf O Zr Na Na O O O Zr O Zr Zr O O O O Na O Na", "tags": "000100110111100000111011001101010000010101100100101111111100111110000000112212212121222121111221222222112111122221221122112121122211211112121112111111111111111111", "positions_angstrom": [[3.497, 2.172, 6.42], [4.709, 10.22, 8.747], [0.591, 2.062, 8.782], [7.543, 2.636, 9.572], [2.102, 1.363, 6.43], [1.678, 7.81, 5.322], [0.762, 2.016, 10.375], [2.672, 3.507, 11.201], [9.574, 1.588, 8.438], [8.52, 0.393, 10.618], [6.886, 4.048, 9.906], [8.899, 5.624, 11.836], [5.502, 3.633, 10.881], [1.025, 2.388, 5.764], [9.637, 4.157, 6.513], [4.038, 8.484, 5.974], [7.383, 0.137, 8.389], [5.687, 0.768, 6.58], [4.607, 7.538, 11.107], [3.975, 4.411, 11.233], [9.834, 6.274, 10.657], [10.448, 8.305, 9.055], [4.55, 0.997, 9.696], [7.7, 4.916, 10.969], [1.365, 6.654, 7.702], [8.922, 6.267, 8.133], [8.179, 8.222, 10.051], [2.292, 7.654, 9.983], [2.509, 8.99, 6.08], [9.937, 9.186, 12.0], [2.26, 10.498, 5.555], [3.128, 1.039, 10.392], [4.19, 7.248, 8.35], [8.236, 1.189, 9.257], [9.948, 6.637, 5.787], [6.011, 10.142, 7.721], [7.526, 5.428, 6.093], [3.777, 6.972, 9.856], [5.747, 3.474, 6.494], [3.207, 7.636, 13.407], [4.978, 2.168, 7.034], [8.307, 6.758, 12.819], [9.743, 4.639, 12.782], [4.911, 2.234, 8.677], [9.001, 5.64, 6.641], [5.847, 7.215, 13.369], [5.216, 6.1, 6.454], [1.629, 1.094, 7.978], [9.734, 4.388, 14.436], [0.963, 3.523, 8.142], [4.443, 6.974, 12.65], [9.291, 7.229, 9.425], [5.737, 2.174, 11.933], [2.119, 1.974, 11.276], [7.298, 7.936, 13.301], [3.806, 5.361, 9.938], [2.669, 8.89, 17.543], [-0.138, 5.629, 15.244], [6.573, 4.87, 8.547], [2.074, 9.091, 7.632], [7.294, 9.177, 12.258], [5.705, 0.995, 10.835], [8.148, 4.177, 14.861], [1.881, 1.381, 12.728], [8.578, 9.373, 11.232], [6.244, 4.941, 6.94], [4.938, 7.596, 6.982], [1.471, 7.997, 8.628], [6.199, 8.6, 7.254], [1.042, 6.544, 6.103], [1.518, 5.007, 5.82], [0.704, 3.779, 6.539], [9.186, 8.669, 19.435], [9.328, 9.889, 17.853], [5.924, 6.228, 21.737], [9.424, 3.705, 21.547], [5.582, 3.509, 19.402], [7.674, 5.112, 22.029], [7.67, 8.992, 23.483], [9.436, 2.48, 17.859], [5.924, 3.703, 21.545], [0.564, 5.059, 20.009], [2.424, 6.227, 21.738], [7.586, 4.635, 19.792], [4.174, 5.113, 22.029], [0.672, -0.135, 22.015], [7.677, 6.553, 23.549], [9.665, 5.352, 17.798], [9.423, 0.984, 21.729], [1.861, 0.87, 17.511], [2.602, 10.05, 14.832], [7.065, 2.349, 12.767], [4.21, 5.007, 20.026], [4.171, 8.992, 23.487], [4.174, 6.552, 23.552], [1.789, 4.169, 17.338], [5.921, 8.956, 21.533], [4.172, 3.739, 23.498], [9.424, 6.23, 21.727], [4.172, 1.297, 23.544], [9.424, 8.958, 21.531], [5.925, 7.702, 23.12], [3.038, 8.169, 15.43], [3.743, 2.606, 19.214], [2.424, 8.953, 21.533], [6.298, 9.84, 15.639], [9.468, 4.041, 19.247], [5.328, 0.779, 14.654], [6.722, 2.062, 18.84], [0.673, 5.113, 22.028], [9.424, 7.7, 23.114], [0.674, 3.739, 23.5], [0.673, 1.296, 23.546], [0.018, 3.032, 14.776], [2.424, 7.702, 23.12], [2.423, 0.979, 21.728], [0.943, 8.019, 15.876], [2.614, 8.138, 19.338], [9.424, 2.446, 23.127], [5.923, 2.445, 23.125], [2.315, 6.3, 18.609], [2.343, 1.115, 19.398], [7.672, 3.738, 23.501], [0.982, 10.062, 19.814], [2.422, 3.703, 21.544], [4.551, 7.816, 19.304], [7.469, 7.842, 19.112], [4.172, -0.137, 22.013], [0.669, 6.551, 23.549], [5.923, 0.98, 21.731], [8.025, 0.979, 17.913], [2.369, 4.321, 19.379], [7.673, 1.296, 23.548], [0.733, 9.649, 17.069], [0.274, 7.847, 18.428], [4.927, 8.503, 15.81], [1.056, 2.624, 19.445], [0.672, 8.991, 23.486], [0.848, 6.22, 17.032], [7.673, -0.134, 22.014], [5.107, 4.444, 17.652], [6.398, 10.046, 17.604], [5.878, 9.26, 19.394], [2.423, 2.445, 23.123], [2.709, 2.582, 15.559], [6.791, 2.682, 14.76], [5.983, 6.24, 18.931], [-0.042, 0.372, 13.532], [0.052, 0.569, 15.818], [2.895, 6.12, 15.87], [4.374, 2.316, 12.699], [3.717, 4.339, 16.236], [7.776, -0.215, 19.889], [0.692, 2.315, 16.542], [3.343, 1.262, 14.246], [4.083, -0.16, 19.882], [5.19, 3.713, 15.016], [4.189, 5.347, 12.516], [7.597, 8.507, 14.787], [8.2, 6.246, 16.098], [7.539, 1.21, 15.961], [1.113, 7.826, 12.244]]}, "run_times": ["melt and quench of 2 cells with the learned potential PET-MAD, 64 runs (162 atoms): 2,088 to 6,656 s each on 4 vCPUs (AMD EPYC, Intel Xeon).", "r²SCAN relaxation, 127 runs (162 atoms): 109 to 982 s each on 16 vCPUs (AMD EPYC, Intel Xeon).", "HSE06 single point, 4 runs (162 atoms): 477 to 1,001 s each on 16 vCPUs (AMD EPYC, Intel Xeon)."]}